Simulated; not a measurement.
{"formula": "MgAl2SiN4", "space_group": "I-42m", "property": "Raman spectrum", "method": {"name": "harmonic modes at Γ, from force constants, Born charges and Raman tensors by perturbation theory in r²SCAN, with Placzek's formula for a powder's areas at 532 nm and 300 K, off resonance", "program": "The DFT code for the Raman tensors for the vibrations, the Born charges and the permittivity for the crystal's structure, with our own scripts for the modes, their symmetries and their areas", "known_error": "In our tests on 40 insulators, half of 110 measured Raman lines were met within 1.4%, and nine in ten within 7%; the line of largest area was the one that is measured strongest in 8 of 10 crystals (whose spectra we took from memory), and no efficiency was set against a measured one."}, "notes": ["Strongest means of largest area. Widths aren't calculated, and a narrow line may stand taller.", "Only a few kinds of bond are examined in naming a mode's motion, so it may also stretch others.", "Stability away from Γ wasn't calculated.", "The remaining notes are on the crystal's structure and ground state.", "The gap in r²SCAN is typically 20 to 30% too narrow, by our tests."], "caution": "Some of these results are doubtful; see the notes after them.", "values": {"lines_allowed_by_symmetry": 14, "strongest_line_cm-1": 679, "strongest_line_percent_of_area": 19, "strongest_line_efficiency_1e-9_per_cm_per_sr": 7.7, "total_efficiency_1e-9_per_cm_per_sr": 41, "lines": [{"frequency_cm-1": 338, "symmetry": "E", "area_percent_of_strongest": 17, "kinetic_energy_and_motion": "Mg 49%, Al 28%, N 21%"}, {"frequency_cm-1": 345, "symmetry": "B2", "area_percent_of_strongest": 36, "kinetic_energy_and_motion": "Mg 76%, Si 15%"}, {"frequency_cm-1": 379, "symmetry": "B1", "area_percent_of_strongest": 5, "kinetic_energy_and_motion": "Al 93%"}, {"frequency_cm-1": 437, "symmetry": "E", "area_percent_of_strongest": 79, "kinetic_energy_and_motion": "Al 59%, Si 25%"}, {"frequency_cm-1": 489, "symmetry": "E", "area_percent_of_strongest": 29, "kinetic_energy_and_motion": "Al 36%, Mg 26%, Si 19%"}, {"frequency_cm-1": 584, "symmetry": "E", "area_percent_of_strongest": "<1", "kinetic_energy_and_motion": "N 67%, Al 23%"}, {"frequency_cm-1": 585, "symmetry": "B2", "area_percent_of_strongest": 30, "kinetic_energy_and_motion": "Al 64%, Si 18%, N 15%"}, {"frequency_cm-1": 614, "symmetry": "A1", "area_percent_of_strongest": 7, "kinetic_energy_and_motion": "N 100%"}, {"frequency_cm-1": 615, "symmetry": "B2", "area_percent_of_strongest": 51, "kinetic_energy_and_motion": "N 65%, Si 28%"}, {"frequency_cm-1": 679, "symmetry": "E", "area_percent_of_strongest": 100, "kinetic_energy_and_motion": "N 71%, Al 20%"}, {"frequency_cm-1": 707, "symmetry": "B1", "area_percent_of_strongest": 4, "kinetic_energy_and_motion": "N 93%"}, {"frequency_cm-1": 791, "symmetry": "E", "area_percent_of_strongest": 85, "kinetic_energy_and_motion": "N 75%, Si 25%; stretches Si–N"}, {"frequency_cm-1": 811, "symmetry": "A1", "area_percent_of_strongest": 45, "kinetic_energy_and_motion": "N 100%; stretches Si–N"}, {"frequency_cm-1": 812, "symmetry": "B2", "area_percent_of_strongest": 34, "kinetic_energy_and_motion": "N 78%, Si 22%; stretches Si–N"}], "optical_modes_by_where_symmetry_allows_them": {"Raman": "2A1 + 2B1", "Raman and infrared": "4B2 + 6E", "neither Raman nor infrared": "A2"}, "mean_electronic_permittivity": 4.22}, "structure": {"cell": {"a": 4.466, "c": 8.417}, "sites": [["Mg", "2a", 0, 0, 0], ["Al", "4d", 0, 0.5, 0.25], ["Si", "2b", 0, 0, 0.5], ["N", "8i", 0.2211, 0.2211, 0.3737]], "relaxed_in": "r²SCAN", "starting_structure": "a calculated one from the Alexandria database"}, "ground_state": {"method": "r²SCAN", "program": "dft", "energy_above_hull_meV_per_atom": 43, "magnetic_order": "none"}, "notes_on_the_results": {"notes": ["The line at 791 cm⁻¹ is 85% as strong as the strongest, so a small error could make them change places.", "Polar modes are given at their transverse frequencies, with only the Raman area that is scattered within about 15 cm⁻¹ of those. Their longitudinal and oblique waves scatter at other frequencies, up to 964 cm⁻¹, and are left out of the lines, the total and the shares.", "The structure was relaxed with older ones. The vibrations, the Born charges and the permittivity have the older ones too."]}, "run_times": {"this_property": ["r²SCAN DFPT Γ-point phonons, permittivity and Born charges with their ground state (8 atoms, 5×5×5 k-mesh, further k-points of its own for the field's response): 16 s on 4 vCPUs (Intel Xeon 6975P-C).", "r²SCAN DFPT Raman tensors and χ⁽²⁾ with their ground state (8 atoms, 4×4×4 k-mesh, further k-points of its own for the field's response): 61 s on 16 vCPUs (Intel Xeon).", "Together these used 17 vCPU-minutes."]}}